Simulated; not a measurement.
{"formula": "VCu2", "space_group": "P6/mmm", "property": "electric field gradients and quadrupole couplings", "method": {"name": "r²SCAN", "program": "dft", "known_error": "In our tests on 74 crystals, none a known magnet or with a U, 83 quadrupole couplings lay typically 10% from the measured ones, but small ones can be far off, and in four salts with nearly degenerate d orbitals Fe's Mössbauer splittings were mostly 1.6 to 3 times too large."}, "notes": ["The gradients are for atoms at rest. Vzz is the tensor's principal value of largest size. A coupling is the size of eQVzz/h, for the isotope's tabulated quadrupole moment Q (Stone, IAEA, INDC(NDS)-0833, 2021).", "The gradients are those of the magnetic state, whose order, uneven filling of the orbitals or slight distortion can give a site a gradient or an asymmetry that the structure's symmetry forbids. Where it makes a site's atoms differ, the largest is given. An NQR line leaves out the hyperfine field of that order, which would split it."], "caution": "Some of these results are doubtful; see the notes after them.", "values": {"sites": {"V": {"Vzz_1e21_V_per_m2": -2.42, "asymmetry": 0.0, "isotope": "51V", "quadrupole_coupling_size_MHz": 3.05, "highest_NQR_line_MHz": 0.653}, "Cu": {"Vzz_1e21_V_per_m2": 1.64, "asymmetry": 0.0, "Vzz_axis": "along c (towards a neighbouring Cu)", "isotope": "63Cu", "quadrupole_coupling_size_MHz": 8.74, "highest_NQR_line_MHz": 4.37}}}, "structure": {"cell": {"a": 4.16, "c": 2.432}, "sites": [["V", "1a", 0, 0, 0], ["Cu", "2d", "1/3", "2/3", 0.5]], "relaxed_in": "r²SCAN", "starting_structure": "a calculated one from the Alexandria database"}, "ground_state": {"method": "r²SCAN", "program": "dft", "energy_above_hull_meV_per_atom": 53, "magnetic_order": "antiferromagnetic"}, "notes_on_the_results": {"notes": ["By Löwdin's projections, Cu's d orbitals hold 9.70 electrons, and dxy + dx²−y² − (dxz + dyz)/2 − dz² is −0.04, with z along the axis of Vzz. These counts move charge from anions to cations, so they compare only between sites with like neighbours, and to about 0.03 electron. A positive imbalance makes Vzz more positive, but uneven p orbitals, which aren't counted, often outweigh it.", "At V, a coarser mesh of k-points may change the gradient by up to a quarter, or by 0.04 × 10²¹ V/m² where it is small.", "The remaining notes are on the crystal's structure and ground state.", "Only some starts reach its moments, and DFT often gives such a metal moments that the real one lacks, so this one's may not be real."]}, "run_times": {"this_property": ["r²SCAN single point with electric field gradients (6 atoms, 6,800 k-points, spin-polarised): 17 s on 16 vCPUs (AMD EPYC).", "r²SCAN single point with electric field gradients (6 atoms, 2,925 k-points, spin-polarised): 27 s on 4 vCPUs (AMD EPYC).", "r²SCAN single point (6 atoms, 1,440 k-points, spin-polarised): 23 s on 4 vCPUs (AMD EPYC).", "Together these used 7.9 vCPU-minutes."]}}